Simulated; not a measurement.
{"formula": "CaPdAu2", "space_group": "P4/mmm", "property": "electric field gradients and quadrupole couplings", "method": {"name": "r²SCAN", "program": "our DFT code", "known_error": "These runs use's own PAW data, which differ from the ground state's."}, "notes": ["The gradients are for atoms at rest. Vzz is the tensor's principal value of largest size. A coupling is the size of eQVzz/h, for the isotope's tabulated quadrupole moment Q (Stone, IAEA, INDC(NDS)-0833, 2021).", "Spin–orbit coupling is left out, which can move the gradients at and beside Au. In our tests it moved some heavy elements' by next to nothing, and Bi's in Bi₂Se₃ by over half."], "caution": "Some of these results are doubtful; see the notes after them.", "values": {"sites": {"Ca": {"Vzz_1e21_V_per_m2": 0.13, "asymmetry": 0.0, "isotope": "43Ca", "quadrupole_coupling_size_MHz": 0.126, "highest_NQR_line_MHz": 0.027}, "Pd": {"Vzz_1e21_V_per_m2": -5.28, "asymmetry": 0.0, "isotope": "105Pd", "quadrupole_coupling_size_MHz": 84.3, "highest_NQR_line_MHz": 25.3}, "Au": {"Vzz_1e21_V_per_m2": -16.2, "asymmetry": 0.27, "Vzz_axis": "at right angles to c", "isotope": "197Au", "quadrupole_coupling_size_MHz": 214, "highest_NQR_line_MHz": 108}}}, "structure": {"cell": {"a": 4.19, "c": 4.201}, "sites": [["Ca", "1a", 0, 0, 0], ["Pd", "1c", 0.5, 0.5, 0], ["Au", "2e", 0, 0.5, 0.5]], "relaxed_in": "r²SCAN", "starting_structure": "a calculated one from the Alexandria database"}, "ground_state": {"method": "r²SCAN", "program": "our DFT code", "energy_above_hull_meV_per_atom": 43, "magnetic_order": "none"}, "notes_on_the_results": {"notes": ["By Löwdin's projections in our DFT code, Au's d orbitals hold 9.69 electrons, and dxy + dx²−y² − (dxz + dyz)/2 − dz² is −0.01, with z along the axis of Vzz. These counts move charge from anions to cations, so they compare only between sites with like neighbours, and to about 0.03 electron. A positive imbalance makes Vzz more positive, but uneven p orbitals, which aren't counted, often outweigh it.", "The gradient at Pd is what is left of large parts that cancel. In our repeats of gradients over 0.3 × 10²¹ V/m² that passed our other checks, our DFT code's and VASP's sizes differed by over a quarter at 3 of 36 sites of Pd.", "The gradient at Au is less sure than the known error says. Those of linear gold(I) were 11 to 38% too small, and those of square-planar gold(III) up to 1.9 mm/s off, most of all where the measured one is near zero.", "At Ca and Pd, a coarser mesh of k-points may change the gradient by up to a quarter, or by 0.04 × 10²¹ V/m² where it is small.", "The remaining notes are on the crystal's structure and ground state.", "Another structure of this formula, one from Alexandria in space group R-3m, lies 16 meV per atom below the crystal."]}, "run_times": {"this_property": ["Our DFT code, r²SCAN single point with electric field gradients (4 atoms, 13,600 k-points): 2.4 min on 4 vCPUs (Intel Xeon).", "Our DFT code, r²SCAN single point with electric field gradients on a coarser k-mesh as a check (4 atoms, 5,096 k-points): 23 s on 4 vCPUs (Intel Xeon).", "Our DFT code, r²SCAN single point (4 atoms, 2,662 k-points): 22 s on 4 vCPUs (Intel Xeon).", "Together these used 12 vCPU-minutes."]}}